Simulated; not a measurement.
{"formula": "AgBiO3", "space_group": "R-3", "property": "band gap", "method": {"name": "HSE06, without phonons or spin–orbit coupling, but for the values that name the coupling", "program": "dft", "known_error": "In our tests HSE06 closed several narrow gaps, of up to 0.3 eV, and an optical one of 0.75 eV. A zero can also be false where the real crystal has a lower symmetry."}, "notes": ["The calculation keeps the crystal's symmetry, so it could miss a gap that needs orbitals or charges to order, or atoms to pair.", "The remaining notes are on the crystal's structure and ground state.", "r²SCAN puts Cu's and Ag's filled d levels too high, so such a compound's gap is typically 0.8 to 1.5 eV too narrow, and can close."], "values": {"band_gap_eV": 0.0, "band_gap_with_spin_orbit_eV": 0.0}, "measured": ["The measured optical gap is 0.75 eV, taken as an indirect gap, at an unstated temperature, by diffuse reflectance, on nanoparticles, taken here to be of the form with space group R-3 (Boruah et al., AIChE Annual Meeting, 2019).", "A measured optical gap includes the effect of vibrations, which usually narrow it, by as much as 1 eV in the widest gaps. The exciton's binding lowers it too, and only some calculations include that. It can lie above a calculated one where the gap is indirect or forbidden, or where it is read from a Tauc plot, which depends on the kind of transition that is assumed.", "Measured: optical gap 0.8 eV (diffuse reflectance).", "Measured: optical gap 0.87 eV (diffuse reflectance)."], "structure": {"cell": {"a": 5.682, "c": 15.803}, "sites": [["Ag", "6c", 0, 0, 0.1319], ["Bi", "6c", 0, 0, 0.3424], ["O", "18f", 0.0149, 0.3863, 0.9249]], "relaxed_in": "r²SCAN", "starting_structure": "a measured one from the Crystallography Open Database"}, "ground_state": {"method": "r²SCAN", "program": "dft", "energy_above_hull_meV_per_atom": 61, "band_gap_eV": 0.0, "band_gap_with_spin_orbit_eV": 0.0, "magnetic_order": "none"}, "notes_on_the_results": {"notes": ["The bands touch, cross or nearly do, so any gap is under 0.05 eV.", "The band edges aren't followed once the gap has closed, so how far the bands overlap or have crossed is unknown.", "When HSE06 is made self-consistent with spin–orbit coupling, any gap is still under 0.05 eV."]}, "run_times": {"this_property": ["HSE06 single point with band energies (10 atoms, 100 k-points, bands at 3 k-points): 36 s on 16 vCPUs (AMD EPYC).", "HSE06 single point (10 atoms, 100 k-points): 41 s on 16 vCPUs (Intel Xeon).", "HSE06+SOC single point with band energies (10 atoms, 100 k-points, bands at 1 k-point): 4.2 min on 16 vCPUs (AMD EPYC).", "Together these used 87 vCPU-minutes."]}}